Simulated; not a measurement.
{"material": "β-Al₁.₅In₀.₂₅Ga₀.₂₅O₃/β-Al₁.₂₅In₀.₂₅Ga₀.₅O₃ on β-Ga₂O₃(010)", "family": "junctions of β-Ga₂O₃'s alloys", "design": {"substrate": "beta-Ga2O3", "face": "010", "first": "beta-Al1.5In0.25Ga0.25O3", "second": "beta-Al1.25In0.25Ga0.5O3"}, "junction": "β-Al₁.₅In₀.₂₅Ga₀.₂₅O₃/β-Al₁.₂₅In₀.₂₅Ga₀.₅O₃ on β-Ga₂O₃(010)", "structure": "β-gallia", "substrate": "β-Ga₂O₃", "face": "(010)", "method": {"program": "dft", "version": "0.2.0 for most permittivities and relaxations of superlattices", "settings": "PAW at 520 eV. Each layer is relaxed in r²SCAN as a strained bulk crystal. Its band edges are those of a dielectric-dependent hybrid, which is PBE0 with its share of exact exchange set once to the inverse of the layer's electronic permittivity in r²SCAN. r²SCAN adds the shifts from a finer k-mesh and from spin–orbit coupling. The potentials at the atoms of an r²SCAN superlattice line up the two layers, whose middles are held while the interfaces relax, and the barriers are the mean of its two interfaces'."}, "check_against_measurements": {"summary": "The barrier for electrons was compared with 10 measured junctions of β-(Al,Ga)₂O₃ on β-Ga₂O₃ (Bhuiyan et al., 2020, 2021 and 2023; Wakabayashi et al., 2018), each a valence offset from photoemission plus measured gaps, with up to 52% Al, which was rounded to eighths. Its mean error was 0.07 eV in a value and 0.12 eV in a change between two junctions, but nine of the ten come from one laboratory and are uncertain by 0.15 to 0.2 eV, and four are on (100), which isn't offered here since its calculated value depends by up to 0.2 eV on where the alloy's cell is cut. The barrier for holes, on which the type of alignment rests, failed its check, and the face's effect, alloys with In or more Al, other substrates and the gaps are unchecked.", "properties": {"barrier for electrons": {"bar": "met", "least_change_taken_as_resolved": "0.2 eV"}}, "failed": {"barrier for holes": "an error in a change of 0.133 eV, against a bar of 0.06 and 0.125 for predicting no change"}}, "warnings": "An alloy is one small ordered cell, the interfaces are undoped, and the atoms don't vibrate. Whether a layer could be grown, or would relax its strain, separate or take another structure, is untested.", "definitions": "The barrier for electrons is the second layer's conduction edge less the first's, and that for holes is the first's valence edge less the second's. Of the four methods, the last is the result, and the only one that the check against measurements speaks of. The substrate only sets the lattice in the plane. Strain is positive under tension, against a lattice that in an alloy is interpolated linearly between calculated ones.", "barriers_from_the_first_layer_into_the_second_eV": {"r²SCAN": {"electrons": -0.192, "holes": 0.02}, "HSE06": {"electrons": -0.175, "holes": 0.015}, "dielectric-dependent hybrid": {"electrons": -0.21, "holes": -0.047}, "that hybrid with spin–orbit coupling": {"electrons": -0.21, "holes": -0.047}}, "calculated_alignment": "between straddling and staggered, as one barrier is under 0.1 eV", "layers": [{"material": "β-Al₁.₅In₀.₂₅Ga₀.₂₅O₃", "is_an_ordered_model_of_an_alloy": true, "strains_along_the_cell_vectors_in_the_plane_percent": [1.57, 1.26], "principal_strains_in_the_plane_percent": [1.03, 1.67], "strain_along_the_growth_percent": -0.57, "mean_bonds_A": {"In–O": 2.14, "Al–O": 1.959, "Al–O in tetrahedra": 1.788, "Ga–O in tetrahedra": 1.832}, "electronic_permittivity_r2scan": 3.22, "share_of_exact_exchange": 0.311, "orbitals_of_the_edges_r2scan": {"valence": {"O 2p": 0.979, "Al 3p": 0.013}, "conduction": {"O 2s": 0.271, "O 2p": 0.119, "In 5s": 0.227, "Al 3s": 0.195, "Al 3p": 0.02, "Ga 4s": 0.154, "Ga 4p": 0.01}}, "gap_eV": {"r²SCAN": 3.729, "HSE06": 4.81, "dielectric-dependent hybrid": 6.175, "that hybrid with spin–orbit coupling": 6.176}, "structure_before_relaxing_A": {"symbols": ["O", "O", "O", "O", "O", "O", "O", "O", "O", "O", "O", "O", "In", "Al", "Al", "Al", "Al", "Al", "Ga", "Al"], "cell": [[5.809, 0.0, 0.0], [-2.925066, 11.899769, 0.0], [0.0, 0.0, 2.964996]], "positions": [[0.156354, 1.963462, 0.0], [2.764431, 2.05866, 0.0], [0.04208, 5.902285, 0.0], [2.841854, 5.997484, 0.0], [0.119503, 9.841109, 0.0], [2.72758, 9.936307, 0.0], [4.304387, 0.047599, 1.482498], [1.582036, 3.891225, 1.482498], [4.190113, 3.986423, 1.482498], [-1.306179, 7.913346, 1.482498], [1.301898, 8.008545, 1.482498], [-1.420453, 11.85217, 1.482498], [2.990452, 4.045922, 0.0], [-0.106518, 7.853848, 0.0], [1.356015, 1.903963, 1.482498], [1.527919, 9.995806, 1.482498], [4.354899, 1.070979, 0.0], [-1.470965, 10.82879, 0.0], [-0.008432, 4.878905, 1.482498], [2.892366, 7.020864, 1.482498]]}, "structure_after_relaxing_A": {"symbols": ["O", "O", "O", "O", "O", "O", "O", "O", "O", "O", "O", "O", "In", "Al", "Al", "Al", "Al", "Al", "Ga", "Al"], "cell": [[5.809, 0.0, 0.0], [-2.925066, 11.899769, 0.0], [0.0, 0.0, 2.971924]], "positions": [[0.13476, 1.704797, -0.0], [2.718305, 1.854453, 0.0], [0.120768, 6.057026, 0.0], [2.886098, 6.268058, 0.0], [0.092887, 9.857814, -0.0], [2.696955, 10.00738, 0.0], [4.272882, 0.004858, 1.485962], [1.425205, 3.748641, 1.485962], [4.359818, 3.965542, 1.485962], [-1.239926, 7.943781, 1.485962], [1.340936, 8.121024, 1.485962], [-1.448639, 11.724674, 1.485962], [2.936573, 4.087418, 0.0], [-0.048732, 7.940685, -0.0], [1.30665, 1.702441, 1.485962], [1.496488, 10.046925, 1.485962], [4.316348, 0.968575, 0.0], [-1.495926, 10.773087, 0.0], [0.032327, 4.988438, 1.485962], [2.935563, 7.232073, 1.485962]]}}, {"material": "β-Al₁.₂₅In₀.₂₅Ga₀.₅O₃", "is_an_ordered_model_of_an_alloy": true, "strains_along_the_cell_vectors_in_the_plane_percent": [1.15, 0.8], "principal_strains_in_the_plane_percent": [0.55, 1.26], "strain_along_the_growth_percent": -0.57, "mean_bonds_A": {"In–O": 2.133, "Al–O": 1.956, "Al–O in tetrahedra": 1.788, "Ga–O in tetrahedra": 1.842}, "electronic_permittivity_r2scan": 3.31, "share_of_exact_exchange": 0.302, "orbitals_of_the_edges_r2scan": {"valence": {"O 2p": 0.978, "Al 3p": 0.013}, "conduction": {"O 2s": 0.274, "O 2p": 0.115, "In 5s": 0.183, "In 5p": 0.007, "Al 3s": 0.153, "Al 3p": 0.016, "Ga 4s": 0.248}}, "gap_eV": {"r²SCAN": 3.557, "HSE06": 4.651, "dielectric-dependent hybrid": 5.918, "that hybrid with spin–orbit coupling": 5.919}, "structure_before_relaxing_A": {"symbols": ["O", "O", "O", "O", "O", "O", "O", "O", "O", "O", "O", "O", "In", "Al", "Al", "Al", "Al", "Al", "Ga", "Ga"], "cell": [[5.809, 0.0, 0.0], [-2.925066, 11.899769, 0.0], [0.0, 0.0, 2.988865]], "positions": [[0.156354, 1.963462, 0.0], [2.764431, 2.05866, 0.0], [0.04208, 5.902285, 0.0], [2.841854, 5.997484, 0.0], [0.119503, 9.841109, 0.0], [2.72758, 9.936307, 0.0], [4.304387, 0.047599, 1.494432], [1.582036, 3.891225, 1.494432], [4.190113, 3.986423, 1.494432], [-1.306179, 7.913346, 1.494432], [1.301898, 8.008545, 1.494432], [-1.420453, 11.85217, 1.494432], [2.990452, 4.045922, 0.0], [-0.106518, 7.853848, 0.0], [1.356015, 1.903963, 1.494432], [1.527919, 9.995806, 1.494432], [4.354899, 1.070979, 0.0], [-1.470965, 10.82879, 0.0], [-0.008432, 4.878905, 1.494432], [2.892366, 7.020864, 1.494432]]}, "structure_after_relaxing_A": {"symbols": ["O", "O", "O", "O", "O", "O", "O", "O", "O", "O", "O", "O", "In", "Al", "Al", "Al", "Al", "Al", "Ga", "Ga"], "cell": [[5.809, 0.0, 0.0], [-2.925066, 11.899769, 0.0], [0.0, 0.0, 2.987773]], "positions": [[0.133352, 1.700759, 0.0], [2.716427, 1.838043, 0.0], [0.10988, 6.065597, -0.0], [2.877985, 6.17653, -0.0], [0.094466, 9.885419, 0.0], [2.68972, 10.014821, 0.0], [4.275379, 0.016334, 1.493887], [1.431247, 3.733743, 1.493887], [4.381359, 3.947038, 1.493887], [-1.205162, 7.995172, 1.493887], [1.296515, 8.153105, 1.493887], [-1.458646, 11.726856, 1.493887], [2.957136, 4.036182, 0.0], [-0.040671, 7.960462, -0.0], [1.29331, 1.702451, 1.493887], [1.490793, 10.069649, 1.493887], [4.317387, 0.966297, 0.0], [-1.501552, 10.782545, 0.0], [0.045787, 4.989192, 1.493887], [2.934628, 7.237497, 1.493887]]}}], "superlattice": {"thicknesses_A": {"β-Al₁.₂₅In₀.₂₅Ga₀.₅O₃": 10.5, "β-Al₁.₅In₀.₂₅Ga₀.₂₅O₃": 10.4}, "atoms_held": [2, 5, 9, 12, 16, 19, 22, 25, 29, 32, 36, 39, 44, 47, 50, 53, 58, 61, 64, 67, 71, 74, 78, 81, 85, 88, 93, 96, 100, 103, 107, 110, 113, 116, 121, 124, 127, 130, 135, 138], "structure_before_relaxing_A": {"symbols": ["O", "O", "O", "O", "O", "O", "O", "O", "O", "O", "O", "O", "O", "O", "O", "O", "O", "O", "O", "O", "O", "O", "O", "O", "O", "O", "O", "O", "O", "O", "O", "O", "O", "O", "O", "O", "O", "O", "O", "O", "O", "O", "In", "In", "In", "In", "Al", "Al", "Al", "Al", "Al", "Al", "Al", "Al", "Al", "Al", "Al", "Al", "Al", "Al", "Al", "Al", "Al", "Ga", "Ga", "Ga", "Ga", "Ga", "Ga", "Ga", "O", "O", "O", "O", "O", "O", "O", "O", "O", "O", "O", "O", "O", "O", "O", "O", "O", "O", "O", "O", "O", "O", "O", "O", "O", "O", "O", "O", "O", "O", "O", "O", "O", "O", "O", "O", "O", "O", "O", "O", "O", "O", "In", "In", "In", "Al", "Al", "Al", "Al", "Al", "Al", "Al", "Al", "Al", "Al", "Al", "Al", "Al", "Al", "Al", "Al", "Al", "Al", "Ga", "Ga", "Ga", "Ga", "Al", "Al", "Al"], "cell": [[5.809, 0.0, 0.0], [-2.925066, 11.899769, 0.0], [0.0, 0.0, 20.85894]], "positions": [[0.133352, 1.700759, -0.0], [0.133352, 1.700759, 2.987773], [0.133352, 1.700759, 5.975546], [0.133352, 1.700759, 8.963319], [2.716427, 1.838043, 2.987773], [2.716427, 1.838043, 5.975546], [2.716427, 1.838043, 8.963319], [0.10988, 6.065597, -0.0], [0.10988, 6.065597, 2.987773], [0.10988, 6.065597, 5.975546], [0.10988, 6.065597, 8.963319], [2.877985, 6.17653, 2.987773], [2.877985, 6.17653, 5.975546], [2.877985, 6.17653, 8.963319], [0.094466, 9.885419, -0.0], [0.094466, 9.885419, 2.987773], [0.094466, 9.885419, 5.975546], [0.094466, 9.885419, 8.963319], [2.68972, 10.014821, 2.987773], [2.68972, 10.014821, 5.975546], [2.68972, 10.014821, 8.963319], [4.275379, 0.016334, 1.493887], [4.275379, 0.016334, 4.48166], [4.275379, 0.016334, 7.469433], [1.431247, 3.733743, 1.493887], [1.431247, 3.733743, 4.48166], [1.431247, 3.733743, 7.469433], [1.431247, 3.733743, 10.457206], [4.381359, 3.947038, 1.493887], [4.381359, 3.947038, 4.48166], [4.381359, 3.947038, 7.469433], [-1.205162, 7.995172, 1.493887], [-1.205162, 7.995172, 4.48166], [-1.205162, 7.995172, 7.469433], [-1.205162, 7.995172, 10.457206], [1.296515, 8.153105, 1.493887], [1.296515, 8.153105, 4.48166], [1.296515, 8.153105, 7.469433], [-1.458646, 11.726856, 1.493887], [-1.458646, 11.726856, 4.48166], [-1.458646, 11.726856, 7.469433], [-1.458646, 11.726856, 10.457206], [2.957136, 4.036182, -0.0], [2.957136, 4.036182, 2.987773], [2.957136, 4.036182, 5.975546], [2.957136, 4.036182, 8.963319], [-0.040671, 7.960462, 2.987773], [-0.040671, 7.960462, 5.975546], [-0.040671, 7.960462, 8.963319], [1.29331, 1.702451, 1.493887], [1.29331, 1.702451, 4.48166], [1.29331, 1.702451, 7.469433], [1.490793, 10.069649, 1.493887], [1.490793, 10.069649, 4.48166], [1.490793, 10.069649, 7.469433], [1.490793, 10.069649, 10.457206], [4.317387, 0.966297, -0.0], [4.317387, 0.966297, 2.987773], [4.317387, 0.966297, 5.975546], [4.317387, 0.966297, 8.963319], [-1.501552, 10.782545, 2.987773], [-1.501552, 10.782545, 5.975546], [-1.501552, 10.782545, 8.963319], [0.045787, 4.989192, 1.493887], [0.045787, 4.989192, 4.48166], [0.045787, 4.989192, 7.469433], [2.934628, 7.237497, 1.493887], [2.934628, 7.237497, 4.48166], [2.934628, 7.237497, 7.469433], [2.934628, 7.237497, 10.457206], [0.13476, 1.704797, 11.943168], [0.13476, 1.704797, 14.915091], [0.13476, 1.704797, 17.887015], [2.718305, 1.854453, 11.943168], [2.718305, 1.854453, 14.915091], [2.718305, 1.854453, 17.887015], [2.718305, 1.854453, 0.0], [0.120768, 6.057026, 11.943168], [0.120768, 6.057026, 14.915091], [0.120768, 6.057026, 17.887015], [2.886098, 6.268058, 11.943168], [2.886098, 6.268058, 14.915091], [2.886098, 6.268058, 17.887015], [2.886098, 6.268058, 0.0], [0.092887, 9.857814, 11.943168], [0.092887, 9.857814, 14.915091], [0.092887, 9.857814, 17.887015], [2.696955, 10.00738, 11.943168], [2.696955, 10.00738, 14.915091], [2.696955, 10.00738, 17.887015], [2.696955, 10.00738, 0.0], [4.272882, 0.004858, 10.457205], [4.272882, 0.004858, 13.429129], [4.272882, 0.004858, 16.401054], [4.272882, 0.004858, 19.372977], [1.425205, 3.748641, 13.429129], [1.425205, 3.748641, 16.401054], [1.425205, 3.748641, 19.372977], [4.359818, 3.965542, 10.457205], [4.359818, 3.965542, 13.429129], [4.359818, 3.965542, 16.401054], [4.359818, 3.965542, 19.372977], [-1.239926, 7.943781, 13.429129], [-1.239926, 7.943781, 16.401054], [-1.239926, 7.943781, 19.372977], [1.340936, 8.121024, 10.457205], [1.340936, 8.121024, 13.429129], [1.340936, 8.121024, 16.401054], [1.340936, 8.121024, 19.372977], [-1.448639, 11.724674, 13.429129], [-1.448639, 11.724674, 16.401054], [-1.448639, 11.724674, 19.372977], [2.936573, 4.087418, 11.943168], [2.936573, 4.087418, 14.915091], [2.936573, 4.087418, 17.887015], [-0.048732, 7.940685, 11.943168], [-0.048732, 7.940685, 14.915091], [-0.048732, 7.940685, 17.887015], [-0.048732, 7.940685, 0.0], [1.30665, 1.702441, 10.457205], [1.30665, 1.702441, 13.429129], [1.30665, 1.702441, 16.401054], [1.30665, 1.702441, 19.372977], [1.496488, 10.046925, 13.429129], [1.496488, 10.046925, 16.401054], [1.496488, 10.046925, 19.372977], [4.316348, 0.968575, 11.943168], [4.316348, 0.968575, 14.915091], [4.316348, 0.968575, 17.887015], [-1.495926, 10.773087, 11.943168], [-1.495926, 10.773087, 14.915091], [-1.495926, 10.773087, 17.887015], [-1.495926, 10.773087, 0.0], [0.032327, 4.988438, 10.457205], [0.032327, 4.988438, 13.429129], [0.032327, 4.988438, 16.401054], [0.032327, 4.988438, 19.372977], [2.935563, 7.232073, 13.429129], [2.935563, 7.232073, 16.401054], [2.935563, 7.232073, 19.372977]]}, "structure_after_relaxing_A": {"symbols": ["O", "O", "O", "O", "O", "O", "O", "O", "O", "O", "O", "O", "O", "O", "O", "O", "O", "O", "O", "O", "O", "O", "O", "O", "O", "O", "O", "O", "O", "O", "O", "O", "O", "O", "O", "O", "O", "O", "O", "O", "O", "O", "In", "In", "In", "In", "Al", "Al", "Al", "Al", "Al", "Al", "Al", "Al", "Al", "Al", "Al", "Al", "Al", "Al", "Al", "Al", "Al", "Ga", "Ga", "Ga", "Ga", "Ga", "Ga", "Ga", "O", "O", "O", "O", "O", "O", "O", "O", "O", "O", "O", "O", "O", "O", "O", "O", "O", "O", "O", "O", "O", "O", "O", "O", "O", "O", "O", "O", "O", "O", "O", "O", "O", "O", "O", "O", "O", "O", "O", "O", "O", "O", "In", "In", "In", "Al", "Al", "Al", "Al", "Al", "Al", "Al", "Al", "Al", "Al", "Al", "Al", "Al", "Al", "Al", "Al", "Al", "Al", "Ga", "Ga", "Ga", "Ga", "Al", "Al", "Al"], "cell": [[5.809, 0.0, 0.0], [-2.925066, 11.899769, 0.0], [0.0, 0.0, 20.85894]], "positions": [[0.135639, 1.703423, 0.006161], [0.13397, 1.70194, 2.986974], [0.133352, 1.700759, 5.975546], [0.134994, 1.702281, 8.960993], [2.717501, 1.840502, 2.988248], [2.716427, 1.838043, 5.975546], [2.718576, 1.839064, 8.960013], [0.116994, 6.061474, 0.016482], [0.110825, 6.068038, 2.995398], [0.10988, 6.065597, 5.975546], [0.111493, 6.064906, 8.951397], [2.87834, 6.180311, 2.975799], [2.877985, 6.17653, 5.975546], [2.878742, 6.174017, 8.9785], [0.093859, 9.871403, -0.007472], [0.093756, 9.883371, 2.987286], [0.094466, 9.885419, 5.975546], [0.095068, 9.883098, 8.959153], [2.689642, 10.015695, 2.991405], [2.68972, 10.014821, 5.975546], [2.691104, 10.015232, 8.956351], [4.274019, 0.012737, 1.495101], [4.275379, 0.016334, 4.48166], [4.275571, 0.015971, 7.467817], [1.430095, 3.740706, 1.499018], [1.431247, 3.733743, 4.48166], [1.430609, 3.732137, 7.46534], [1.4307, 3.738154, 10.448596], [4.374184, 3.960067, 1.49379], [4.381359, 3.947038, 4.48166], [4.383199, 3.94345, 7.466481], [-1.204761, 7.988362, 1.492418], [-1.205162, 7.995172, 4.48166], [-1.206879, 7.991984, 7.468673], [-1.202708, 7.986785, 10.452629], [1.296432, 8.149841, 1.497738], [1.296515, 8.153105, 4.48166], [1.297085, 8.150636, 7.467377], [-1.453756, 11.725282, 1.497172], [-1.458646, 11.726856, 4.48166], [-1.45738, 11.727742, 7.467265], [-1.452726, 11.725632, 10.450274], [2.94755, 4.061031, 0.008091], [2.955308, 4.039986, 2.992432], [2.957136, 4.036182, 5.975546], [2.956731, 4.035173, 8.956221], [-0.041225, 7.960934, 2.984592], [-0.040671, 7.960462, 5.975546], [-0.040928, 7.95847, 8.961697], [1.299475, 1.70095, 1.49533], [1.29331, 1.702451, 4.48166], [1.294191, 1.701264, 7.467469], [1.494419, 10.064071, 1.498735], [1.490793, 10.069649, 4.48166], [1.49127, 10.06849, 7.466149], [1.493754, 10.0649, 10.447777], [4.318434, 0.966771, 0.003623], [4.317764, 0.965085, 2.987484], [4.317387, 0.966297, 5.975546], [4.319563, 0.965746, 8.960745], [-1.501635, 10.780536, 2.990079], [-1.501552, 10.782545, 5.975546], [-1.500087, 10.780494, 8.958182], [0.043612, 4.99129, 1.508115], [0.045787, 4.989192, 4.48166], [0.046056, 4.986943, 7.462602], [2.933578, 7.231254, 1.468655], [2.934628, 7.237497, 4.48166], [2.933549, 7.231246, 7.478107], [2.934673, 7.234722, 10.478841], [0.135528, 1.702769, 11.940525], [0.13476, 1.704797, 14.915091], [0.135325, 1.703353, 17.886865], [2.718415, 1.847624, 11.939273], [2.718305, 1.854453, 14.915091], [2.717908, 1.853834, 17.88874], [2.718945, 1.847124, 0.00718], [0.118172, 6.06058, 11.930079], [0.120768, 6.057026, 14.915091], [0.120448, 6.055409, 17.893408], [2.884953, 6.219837, 12.01436], [2.886098, 6.268058, 14.915091], [2.886096, 6.264941, 17.873867], [2.88287, 6.219677, -0.070917], [0.09526, 9.872231, 11.951756], [0.092887, 9.857814, 14.915091], [0.092863, 9.858154, 17.886807], [2.695342, 10.009092, 11.935405], [2.696955, 10.00738, 14.915091], [2.696779, 10.006176, 17.890024], [2.693592, 10.012082, 0.011113], [4.274833, 0.012582, 10.45208], [4.274684, 0.007609, 13.428585], [4.272882, 0.004858, 16.401054], [4.274482, 0.008352, 19.374304], [1.425881, 3.744057, 13.427109], [1.425205, 3.748641, 16.401054], [1.426627, 3.743219, 19.378228], [4.375078, 3.954521, 10.455323], [4.367734, 3.956521, 13.434013], [4.359818, 3.965542, 16.401054], [4.368385, 3.956069, 19.372396], [-1.239606, 7.950696, 13.42858], [-1.239926, 7.943781, 16.401054], [-1.240783, 7.948218, 19.3727], [1.297283, 8.149961, 10.447926], [1.341506, 8.124994, 13.424196], [1.340936, 8.121024, 16.401054], [1.342462, 8.123583, 19.377398], [-1.452319, 11.725534, 13.428906], [-1.448639, 11.724674, 16.401054], [-1.452488, 11.725399, 19.376285], [2.947369, 4.06233, 11.939593], [2.936573, 4.087418, 14.915091], [2.938694, 4.084699, 17.891742], [-0.042871, 7.95071, 11.952149], [-0.048732, 7.940685, 14.915091], [-0.048719, 7.941455, 17.885017], [-0.044001, 7.951273, -0.007581], [1.299521, 1.701335, 10.453289], [1.302958, 1.703719, 13.430735], [1.30665, 1.702441, 16.401054], [1.302964, 1.702319, 19.373502], [1.494286, 10.05307, 13.42568], [1.496488, 10.046925, 16.401054], [1.495726, 10.052936, 19.377783], [4.318106, 0.968944, 11.942216], [4.316348, 0.968575, 14.915091], [4.316301, 0.969584, 17.886907], [-1.497482, 10.777631, 11.939461], [-1.495926, 10.773087, 14.915091], [-1.496192, 10.774642, 17.889142], [-1.497869, 10.776784, 0.007257], [0.04359, 4.988285, 10.439071], [0.035314, 4.989202, 13.41993], [0.032327, 4.988438, 16.401054], [0.036445, 4.988532, 19.386397], [2.936586, 7.239651, 13.448681], [2.935563, 7.232073, 16.401054], [2.936218, 7.234552, 19.348332]]}}, "run_times": ["r²SCAN relaxation of a strained layer in the DFT code, 2 runs (20 atoms): 37 to 49 s each on 16 vCPUs (AMD EPYC, Intel Xeon).", "r²SCAN bands and permittivity of a strained layer in the DFT code, 2 runs (20 atoms): 80 to 96 s each on 16 vCPUs (AMD EPYC).", "r²SCAN, HSE06, dielectric-dependent hybrid and spin–orbit levels of a strained layer in the DFT code, 2 runs (20 atoms): 96 to 104 s each on 16 vCPUs (AMD EPYC, Intel Xeon).", "r²SCAN relaxation of the superlattice (140 atoms): 258 s on 16 vCPUs (Intel Xeon)."]}